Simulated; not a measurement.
{"formula": "Bi2O3", "space_group": "P2_1/c", "property": "Bader charges", "method": {"name": "r²SCAN, with Bader's analysis of the density", "program": "our DFT code", "known_error": "In our tests on over 100 crystals, our DFT code's and VASP's mean charges of an element differed by 0.01 e in the median, and by about 0.3 e at most, in perchlorates, where our DFT code's match a calculation with all the electrons."}, "notes": ["A Bader charge is not an oxidation state: in a salt it's usually smaller, and in an alloy it also counts how the atoms share the space.", "Our own script averages the atoms' charges, and gives any maximum of the density on a bond between two like atoms of a non-metal or metalloid to those atoms.", "The values leave out spin–orbit coupling.", "The remaining notes are on the crystal's structure and ground state.", "With spin–orbit coupling a gap in r²SCAN is usually too narrow, so it needn't be nearer the real one than the gap without."], "structure": {"cell": {"a": 5.87, "b": 8.222, "c": 7.514, "beta": 112.94}, "sites": [["Bi", "4e", 0.0239, 0.1821, 0.3623], ["Bi", "4e", 0.4589, 0.5419, 0.723], ["O", "4e", 0.232, 0.5288, 0.9911], ["O", "4e", 0.2652, 0.5478, 0.3731], ["O", "4e", 0.277, 0.1963, 0.2084]], "relaxed_in": "r²SCAN", "starting_structure": "a measured one from the Crystallography Open Database"}, "values": {"mean_charges_e": {"Bi": 1.87, "O": -1.25}, "mean_basin_volumes_Å3": {"Bi": 19.6, "O": 14.8}}, "ground_state": {"method": "r²SCAN", "program": "our DFT code", "energy_above_hull_meV_per_atom": 0, "magnetic_order": "none"}, "notes_on_the_results": {"notes": ["The remaining notes are on the crystal's structure and ground state.", "Without spin–orbit coupling, a wide gap in r²SCAN of an oxide of Bi is typically within about 10% of the measured edge of absorption."]}, "run_times": {"this_property": ["Our DFT code, r²SCAN single point with Bader charges (20 atoms, 120 k-points): 16 s on 16 vCPUs (AMD EPYC)."]}}